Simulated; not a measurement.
{"formula": "RbIn3S5", "space_group": "P2/m", "property": "lattice thermal conductivity", "of": {"temperature_K": 300}, "method": {"name": "the phonons' Boltzmann equation with three-phonon, four-phonon and isotope scattering, and wave-like tunnelling between branches, on forces from r²SCAN+rVV10", "program": "The DFT code, phono3py 4.13 and FourPhonon 1.3, with our own scripts for the force constants", "known_error": "In our test of r²SCAN near 300 K on 7 crystals with such strongly damped phonons, it was typically a factor of 1.4 from the measured value, and mostly too low."}, "notes": ["The crystal is taken as perfectly ordered, and any mixing of its elements on one kind of site, as in a solid solution, would usually lower the conductivity, and greatly if their masses differ widely.", "The conductivity is a mean over directions, for the perfect lattice as it is at 0 K, whether or not that survives to this temperature.", "The force constants were fitted to the forces in 70 randomly displaced supercells, with Born charges found by perturbation theory with r²SCAN.", "The strongest bonds set the cubic forces' share, which says little of a loosely held atom.", "The carriers' medians are weighted by the heat that each mode carries, and that of the free path needn't be the product of the other two. These medians follow whichever modes still carry the heat, so more scattering can raise them.", "The carriers' speed along a direction is only its part that way, and the figures that name no direction are of the mean.", "Branches are counted from the lowest at each wavevector.", "The phonons' mesh has 225 wavevectors, and a listed mode's share of the heat is that of all its equivalent wavevectors together. The modes nearest Γ also stand for the longer waves that the mesh misses, so their shares, and those of the lowest frequencies, depend on the mesh. The four-phonon rates are sampled at random, so the lifetime and share of a mode that is scattered mostly that way can be far off.", "Tunnelling between branches is in the conductivity, and is left out of the shares of the heat and of the medians.", "An element's sites are numbered in the order in which the structure lists them.", "Wavevectors q are in the reciprocal axes of the conventional cell.", "The remaining notes are on the crystal's structure and ground state.", "The gap in r²SCAN+rVV10 is typically 20 to 30% too narrow, by our tests."], "caution": "Some of these results are doubtful; see the notes after them.", "structure": {"cell": {"a": 12.337, "b": 3.786, "c": 15.347, "beta": 112.49}, "sites": [["Rb", "1a", 0, 0, 0], ["Rb", "2n", 0.3628, 0.5, 0.5733], ["In", "1f", 0, 0.5, 0.5], ["In", "2m", 0.0202, 0, 0.7145], ["In", "2m", 0.3821, 0, 0.0697], ["In", "2n", 0.2778, 0.5, 0.273], ["In", "2n", 0.3251, 0.5, 0.8337], ["S", "1e", 0.5, 0.5, 0], ["S", "2m", 0.1188, 0, 0.4578], ["S", "2m", 0.2289, 0, 0.897], ["S", "2m", 0.3767, 0, 0.3735], ["S", "2m", 0.434, 0, 0.7812], ["S", "2n", 0.0586, 0.5, 0.2107], ["S", "2n", 0.1439, 0.5, 0.6782], ["S", "2n", 0.2667, 0.5, 0.1069]], "relaxed_in": "r²SCAN+rVV10", "starting_structure": "a calculated one from the Materials Project"}, "values": {"conductivity_W_per_m_K": 0.9, "conductivity_by_axis_W_per_m_K": {"a": 0.52, "b": 1.6, "c": 0.46}, "principal_conductivities_W_per_m_K": [0.41, 0.64, 1.6], "isotopically_pure_conductivity_W_per_m_K": 0.91, "conductivity_in_100_nm_grains_W_per_m_K": 0.82, "conductivity_by_axis_within_one_100_nm_grain_W_per_m_K": {"a": 0.45, "b": 1.5, "c": 0.43}, "frequency_below_which_heat_is_carried_in_100_nm_grains_cm-1": {"50%": 65, "90%": 226}, "percent_of_heat_by_the_lowest_three_branches_in_100_nm_grains": 34, "lattice_thermal_diffusivity_mm2_per_s": 0.57, "isochoric_heat_capacity_MJ_per_m3_K": 1.57, "heat_carriers": {"median_free_path_nm": 3.5, "median_speed_km_per_s": 1.7, "median_lifetime_ps": 2.6, "percent_of_heat_capacity_that_carries_half_the_heat": 2.5}, "heat_carriers_along_the_best_direction": {"median_speed_km_per_s": 1.5, "median_lifetime_ps": 2.0, "percent_of_heat_capacity_that_carries_half_the_heat": 3.3}, "heat_carriers_along_the_worst_direction": {"median_speed_km_per_s": 0.97, "median_lifetime_ps": 6.4, "percent_of_heat_capacity_that_carries_half_the_heat": 0.25}, "frequency_below_which_heat_is_carried_cm-1": {"50%": 53, "90%": 211}, "percent_of_heat_by_frequency_cm-1": {"0 to 50": 48, "50 to 100": 25, "100 to 150": 8, "150 to 200": 8, "200 to 250": 5, "250 to 300": 3, "over 300": 3}, "percent_of_heat_by_branch": {"1": 13, "2": 15, "3": 14, "4": 2, "5": 1, "6": 1, "7 to 81": 55}, "modes_that_carry_the_most_heat": [{"branch": 3, "at": "q = (0, 1/15, 0)", "equivalent_wavevectors": 2, "frequency_cm-1": 29, "speed_km_per_s": 4.6, "lifetime_ps": 18, "percent_of_heat": 5.7}, {"branch": 2, "at": "q = (1/5, 1/15, 0)", "equivalent_wavevectors": 4, "frequency_cm-1": 22, "speed_km_per_s": 2.6, "lifetime_ps": 16, "percent_of_heat": 2.7}, {"branch": 1, "at": "q = (1/5, 0, 0)", "equivalent_wavevectors": 2, "frequency_cm-1": 12, "speed_km_per_s": 2.1, "lifetime_ps": 38, "percent_of_heat": 2.5}, {"branch": 3, "at": "q = (1/5, 0, 0)", "equivalent_wavevectors": 2, "frequency_cm-1": 24, "speed_km_per_s": 3.9, "lifetime_ps": 11, "percent_of_heat": 2.5}, {"branch": 2, "at": "q = (0, 1/15, 0)", "equivalent_wavevectors": 2, "frequency_cm-1": 14, "speed_km_per_s": 2.4, "lifetime_ps": 26, "percent_of_heat": 2.2}, {"branch": 2, "at": "q = (1/5, 0, 0)", "equivalent_wavevectors": 2, "frequency_cm-1": 12, "speed_km_per_s": 2.0, "lifetime_ps": 30, "percent_of_heat": 1.8}, {"branch": 3, "at": "q = (1/5, 1/15, −1/3)", "equivalent_wavevectors": 4, "frequency_cm-1": 32, "speed_km_per_s": 2.9, "lifetime_ps": 6.8, "percent_of_heat": 1.7}, {"branch": 1, "at": "q = (1/5, 1/15, 0)", "equivalent_wavevectors": 4, "frequency_cm-1": 15, "speed_km_per_s": 1.9, "lifetime_ps": 16, "percent_of_heat": 1.6}], "heat_capacity_weighted_anharmonic_linewidth_percent_of_frequency": 5.5, "cubic_forces_at_classical_thermal_displacements_percent_of_harmonic": 20, "four_phonon_percent_of_heat_carrying_phonons_scattering": 21, "tunnelling_percent_of_conductivity": 31}, "ground_state": {"method": "r²SCAN+rVV10", "program": "dft", "energy_above_hull_meV_per_atom": 0, "magnetic_order": "none"}, "notes_on_the_results": {"notes": ["The direction of the lowest principal value lies 26° from c.", "The conductivity would be 26% higher without four-phonon scattering, and 2% lower in the relaxation-time approximation.", "Our own correction for the longest sound waves, which phono3py's mesh samples poorly, gives 8% of the conductivity.", "The grains' walls are taken to scatter every phonon. The conductivity in grains includes 0.28 W/(m K) of tunnelling, which was calculated again with the walls' scattering added to the modes' widths. The values by axis within one grain include tunnelling.", "Tunnelling isn't calculated again for the mean values without four-phonon scattering and with one isotope of each element, but is held at 0.28 W/(m K).", "By the fitted force constants, the lowest optical mode at Γ is 36 cm⁻¹, with 67% of its kinetic energy on In (24% on In2 and 21% on In5) and 25% on S; and the lowest mode of the waves that double the cell, at q = (1/2, 0, 1/2), is 16 cm⁻¹, moving the atoms mostly along b, with 60% of its kinetic energy on In (19% on In5 and 17% on In3) and 30% on S. Under 40 cm⁻¹ the fit can be off by tens of cm⁻¹, and can hide a weak instability. A mode can be low because its atoms are heavy, so these shares needn't show which atom is held most loosely.", "At 300 K its phonons are strongly damped. Heat then also shifts their frequencies, which is left out, and can change the value by a third or more.", "A separate calculation of its harmonic spectrum, by frozen waves, found no imaginary mode at its own wavevectors."]}, "run_times": {"this_property": ["Drawing of randomly displaced supercells: 2 s on 4 vCPUs (AMD EPYC).", "r²SCAN+rVV10 single point, 74 runs: from 12 s (81 atoms, 4 k-points) to 1.7 min (135 atoms, 2×2×2 k-mesh) on 16 vCPUs, summing to 49 min.", "r²SCAN DFPT permittivity and Born charges with their ground state (27 atoms, 24 k-points, further k-points of its own for the field's response): 11 min on 4 vCPUs (Intel Xeon 6975P-C).", "phono3py and FourPhonon, phonon Boltzmann transport with three-phonon scattering and randomly sampled four-phonon processes, after a fit of force constants to given forces (27 atoms, 225 three-phonon q-points): 9.8 min on 16 vCPUs (AMD EPYC).", "Together these used 16 vCPU-hours."]}}